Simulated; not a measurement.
{"formula": "LaIr2Sn2", "space_group": "P2_1/m", "property": "plasma frequency and Fermi velocity", "method": {"name": "r²SCAN", "program": "The DFT code and BoltzTraP2 26.3.1", "known_error": "In our tests on 28 metals, its plasma frequencies missed the measured ones by 13% in the median and were mostly too high, most of all in the magnets Fe and FeSn, at 1.7 and 2.6 times the measured."}, "notes": ["BoltzTraP2 interpolated the bands from 1995 irreducible k-points. The sums over the Fermi surface are at 300 K, without spin–orbit coupling. The plasma frequency is Drude's, unscreened. All electrons are taken to have one mean free path λ, which isn't calculated. Correlations that make electrons heavier are left out."], "caution": "The crystal's structure or ground state is in some doubt; see the notes after the results.", "values": {"plasma_frequency_eV": 3.3, "rms_fermi_velocity_1e5_m_per_s": 3.69, "resistivity_times_mean_free_path_1e-16_ohm_m2": 18.7, "lowest_plasma_frequency_eV": 1.92, "highest_plasma_frequency_eV": 4.34, "resistivity_times_mean_free_path_along_best_axis_1e-16_ohm_m2": 11.1, "resistivity_times_mean_free_path_along_worst_axis_1e-16_ohm_m2": 47.9}, "structure": {"cell": {"a": 4.694, "b": 4.52, "c": 10.543, "beta": 95.29}, "sites": [["La", "2e", 0.2064, 0.25, 0.2529], ["Ir", "2e", 0.2815, 0.25, 0.6318], ["Ir", "2e", 0.851, 0.25, 0.0043], ["Sn", "2e", 0.3296, 0.25, 0.8803], ["Sn", "2e", 0.7544, 0.25, 0.5033]], "relaxed_in": "r²SCAN", "starting_structure": "a calculated one from the Alexandria database"}, "ground_state": {"method": "r²SCAN", "program": "dft", "energy_above_hull_meV_per_atom": 19, "magnetic_order": "none"}, "notes_on_the_results": {"notes": ["The plasma frequency is 4.34 eV along b, 3.17 at 2° from a and 1.92 at 2° from the normal to the ab plane, with a root mean square of 3.30. On their own k-mesh, these sums have 0.68 states per eV and atom at the Fermi level.", "The resistivity times λ is 11.1 × 10⁻¹⁶ Ω m² along b, 20.4 at 4° from a and 47.9 at 4° from the normal to the ab plane, with a harmonic mean of 18.7.", "The remaining notes are on the crystal's structure and ground state.", "The crystal lies 19 meV per atom above another structure of this formula, one built by analogy with a form of LaIr₂Ge₂, in space group P4/nmm."]}, "run_times": {"this_property": ["r²SCAN single point with band energies, 8 runs (10 atoms, 196 k-points): from 14 s (bands at 105 k-points) to 35 s (bands at 998 k-points) on 16 vCPUs (AMD EPYC), summing to 3.5 min.", "BoltzTraP2, band interpolation and Boltzmann transport, 4 runs (10 atoms): from 3 s (7 bands, 105 irreducible k-points) to 25 s (8 bands, 1,995 irreducible k-points) on 4 vCPUs (AMD EPYC), summing to 37 s.", "Together these used 58 vCPU-minutes."]}}